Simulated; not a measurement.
{"material": "amorphous Si₀.₈Ga₀.₂O₁.₉ on Ge", "family": "amorphous insulators on silicon, germanium and other cubic channels", "design": {"channel": "Ge", "host": "Si", "guest": "Ga", "share": 0.2, "nitrogen": 0}, "what": "one periodic stack of amorphous Si₀.₈Ga₀.₂O₁.₉ and Ge(001), with two interfaces", "formula": "Ga10Ge88O111Si40", "method": "A stack is periodic, with two abrupt interfaces on Ge(001), and has no native oxide, interlayer, hydrogen or fixed charge. The insulator has just enough extra anions to take the electrons of the faces' cut bonds. The insulator was melted and quenched between the faces by the learned potential PET-MAD, with every mass set to 25 u, under restraints that keep the channel whole, its back bonds free of anions, the anions apart and the film unpolarised. Then r²SCAN relaxed it for up to about eight steps at one k-point, with the channel's inner planes held, and lined up the two sides by the potentials at their atoms. The insulator's edges are medians over 6 cells of the glass alone, which PET-MAD quenched and r²SCAN relaxed. They are from PBE0 with 1/ε∞ of exact exchange, in one snapshot of PET-MAD's zero-point and 300 K vibrations. The channel's edges are HSE06's at r²SCAN's lattice, with the valence edge raised as spin–orbit coupling raises r²SCAN's. The code is our DFT code, but for the channel's lattice and spin–orbit shift and the glass's ε∞, which are VASP's.", "check_against_measurements": {"summary": "This method failed its check, against internal photoemission from one group on 12 channels and photoemission from seven groups on silicon. Between channels, a change in the insulator's conduction edge over the channel's valence edge was 0.68 eV off (root mean square), where 0.5 was allowed and predicting no change gives 0.70. A change of insulator was 0.69 eV off for electrons, against 0.64, and 0.87 for holes, against 0.92. Without silica, both were about twice as far off as predicting no change. Against internal photoemission, the conduction edges of insulators other than silica lay 0.5 eV too low on silicon, on average, and 0.5 eV too high on germanium. Barriers for holes were 0.7 eV too high on average, and Al₂O₃'s and HfO₂'s on silicon 0.9 to 2.3 eV too high. Nine of the alloy channels weren't compared, SiGe among them. The channel's gap, which the barrier for electrons subtracts, is unchecked, as are the density, the permittivity and the bonds.", "properties": {}}, "caveats": ["The potential feels no long-range field, and it sets where the ions near the interface end up, and so the interface's dipole. Melting eight pairs again in r²SCAN moved their mean barriers by up to 0.7 eV, and the standard errors leave that out.", "A stack has a gap if r²SCAN gives it over 0.3 eV at its one k-point. The others are averaged in, and the mean is unsound if they are the majority.", "By our own rule, a cell is partly crystallised if its cations' strongest Bragg peak is over half a perfect crystal's. Glassy ones have 0.15 to 0.4 of it, and some lie between.", "The hybrid's gaps of these glasses can miss those of real films by about 2 eV either way. Silica's is 9.9 eV against a measured 8.9 (Afanas'ev and Stesmans, 2000)."], "this_stack": {"electron_barrier_ev": 3.973, "hole_barrier_ev": 3.629, "r2scan_gap_at_one_k_point_ev": 0.322}, "mean_of_all_stacks": {"electron_barrier_ev": 3.318, "hole_barrier_ev": 4.284, "percent_with_a_gap": 90.0}, "partly_crystallised": false, "strongest_bragg_peak_of_the_cations": 0.162, "mean_atom_of_the_channel_faces": {"bonds_to_insulator_anions": 1.938, "bonds_to_insulator_cations": 0.0, "bonds_along_the_face": 0.125, "share_with_under_four_bonds": 0.125}, "largest_force_left_ev_angstrom": 0.291, "quench_ps": 13.8, "structure_from_learned_potential": {"lattice_angstrom": [[11.361, 0.0, 0.0], [0.0, 11.361, 0.0], [0.0, 0.0, 35.564]], "sites_fractional": [["Ge", 0.9923, 0.0267, 0.398], ["Ge", 0.2958, 0.3024, 0.391], ["Ge", 0.028, 0.5098, 0.3941], ["Ge", 0.1588, 0.7508, 0.4146], ["Ge", 0.5209, 0.0143, 0.394], ["Ge", 0.7228, 0.2332, 0.399], ["Ge", 0.444, 0.4673, 0.3965], ["Ge", 0.7272, 0.7338, 0.3979], ["Ge", 0.1341, 0.3773, 0.3533], ["Ge", 0.3797, 0.1328, 0.358], ["Ge", 0.1177, 0.8835, 0.3614], ["Ge", 0.3586, 0.6425, 0.3644], ["Ge", 0.6134, 0.381, 0.3612], ["Ge", 0.8651, 0.1353, 0.3569], ["Ge", 0.6347, 0.8777, 0.3562], ["Ge", 0.8741, 0.6232, 0.3607], ["Ge", 0.9996, 0.252, 0.3189], ["Ge", 0.2521, 0.0004, 0.3211], ["Ge", 0.9973, 0.7516, 0.3206], ["Ge", 0.2583, 0.5112, 0.318], ["Ge", 0.5047, 0.2522, 0.318], ["Ge", 0.7539, 0.0028, 0.3176], ["Ge", 0.4988, 0.7479, 0.3211], ["Ge", 0.7497, 0.498, 0.321], ["Ge", 0.125, 0.125, 0.2795], ["Ge", 0.375, 0.375, 0.2795], ["Ge", 0.125, 0.625, 0.2795], ["Ge", 0.375, 0.875, 0.2795], ["Ge", 0.625, 0.125, 0.2795], ["Ge", 0.875, 0.375, 0.2795], ["Ge", 0.625, 0.625, 0.2795], ["Ge", 0.875, 0.875, 0.2795], ["Ge", 0.0, 0.0, 0.2396], ["Ge", 0.25, 0.25, 0.2396], ["Ge", 0.0, 0.5, 0.2396], ["Ge", 0.25, 0.75, 0.2396], ["Ge", 0.5, 0.0, 0.2396], ["Ge", 0.75, 0.25, 0.2396], ["Ge", 0.5, 0.5, 0.2396], ["Ge", 0.75, 0.75, 0.2396], ["Ge", 0.125, 0.375, 0.1997], ["Ge", 0.375, 0.125, 0.1997], ["Ge", 0.125, 0.875, 0.1997], ["Ge", 0.375, 0.625, 0.1997], ["Ge", 0.625, 0.375, 0.1997], ["Ge", 0.875, 0.125, 0.1997], ["Ge", 0.625, 0.875, 0.1997], ["Ge", 0.875, 0.625, 0.1997], ["Ge", 0.0, 0.25, 0.1597], ["Ge", 0.25, 0.0, 0.1597], ["Ge", 0.0, 0.75, 0.1597], ["Ge", 0.25, 0.5, 0.1597], ["Ge", 0.5, 0.25, 0.1597], ["Ge", 0.75, 0.0, 0.1597], ["Ge", 0.5, 0.75, 0.1597], ["Ge", 0.75, 0.5, 0.1597], ["Ge", 0.125, 0.125, 0.1198], ["Ge", 0.375, 0.375, 0.1198], ["Ge", 0.125, 0.625, 0.1198], ["Ge", 0.375, 0.875, 0.1198], ["Ge", 0.625, 0.125, 0.1198], ["Ge", 0.875, 0.375, 0.1198], ["Ge", 0.625, 0.625, 0.1198], ["Ge", 0.875, 0.875, 0.1198], ["Ge", 0.0008, 0.0028, 0.0813], ["Ge", 0.2462, 0.2569, 0.0745], ["Ge", 0.9978, 0.5025, 0.078], ["Ge", 0.2588, 0.741, 0.077], ["Ge", 0.493, 0.0042, 0.0797], ["Ge", 0.764, 0.2405, 0.0818], ["Ge", 0.512, 0.4895, 0.0776], ["Ge", 0.7426, 0.7551, 0.0826], ["Ge", 0.0956, 0.3686, 0.031], ["Ge", 0.3769, 0.1204, 0.0341], ["Ge", 0.1216, 0.8756, 0.0428], ["Ge", 0.3934, 0.6105, 0.0347], ["Ge", 0.6513, 0.3599, 0.0395], ["Ge", 0.913, 0.1541, 0.0406], ["Ge", 0.6319, 0.8884, 0.0436], ["Ge", 0.8632, 0.6366, 0.0428], ["Ge", 0.056, 0.2305, 0.956], ["Ge", 0.2198, 0.0035, 0.997], ["Ge", 0.9603, 0.7912, 0.0049], ["Ge", 0.229, 0.5304, 0.9902], ["Ge", 0.5598, 0.2022, 0.0014], ["Ge", 0.7754, 0.014, 0.0101], ["Ge", 0.5159, 0.765, 0.0004], ["Ge", 0.7723, 0.4961, 0.9978], ["O", 0.3233, 0.7893, 0.6264], ["O", 0.4066, 0.2497, 0.7815], ["O", 0.3092, 0.3991, 0.5966], ["Si", 0.6383, 0.2232, 0.5459], ["O", 0.122, 0.7548, 0.6611], ["Si", 0.9021, 0.9184, 0.6039], ["O", 0.093, 0.8941, 0.786], ["O", 0.5713, 0.0893, 0.5602], ["O", 0.5151, 0.2859, 0.9626], ["Ga", 0.0802, 0.8974, 0.8361], ["Si", 0.7786, 0.5441, 0.5183], ["O", 0.1325, 0.4878, 0.7168], ["O", 0.6634, 0.3454, 0.8224], ["Ga", 0.9904, 0.4425, 0.7346], ["O", 0.0532, 0.1265, 0.4308], ["Si", 0.1419, 0.944, 0.7473], ["O", 0.5224, 0.1433, 0.8374], ["O", 0.8853, 0.0487, 0.5856], ["O", 0.3422, 0.947, 0.4958], ["O", 0.4877, 0.4714, 0.4433], ["O", 0.7491, 0.4896, 0.426], ["O", 0.6683, 0.1, 0.9832], ["O", 0.7866, 0.4773, 0.628], ["O", 0.8481, 0.6531, 0.8519], ["O", 0.207, 0.97, 0.6526], ["O", 0.039, 0.5158, 0.8345], ["O", 0.4632, 0.2148, 0.6129], ["O", 0.8197, 0.228, 0.8639], ["O", 0.6675, 0.599, 0.4963], ["Si", 0.7199, 0.3264, 0.8643], ["Si", 0.2917, 0.7963, 0.9529], ["O", 0.6812, 0.6638, 0.6013], ["O", 0.6598, 0.5395, 0.9655], ["Si", 0.2529, 0.7009, 0.6549], ["O", 0.1116, 0.3758, 0.6358], ["Si", 0.36, 0.384, 0.7863], ["Si", 0.3801, 0.8304, 0.7145], ["O", 0.0288, 0.7649, 0.4411], ["O", 0.4631, 0.4547, 0.808], ["O", 0.6986, 0.9322, 0.7539], ["O", 0.5843, 0.8131, 0.8052], ["O", 0.6951, 0.331, 0.6798], ["Si", 0.0987, 0.2105, 0.7291], ["O", 0.8393, 0.4392, 0.4934], ["O", 0.328, 0.7099, 0.6945], ["Si", 0.9091, 0.8326, 0.4527], ["O", 0.8989, 0.4929, 0.9661], ["O", 0.0526, 0.7494, 0.852], ["O", 0.3922, 0.3485, 0.9043], ["O", 0.0619, 0.9124, 0.7104], ["O", 0.613, 0.1436, 0.7692], ["O", 0.196, 0.4308, 0.8785], ["Si", 0.8799, 0.7855, 0.5345], ["O", 0.499, 0.8054, 0.7382], ["Si", 0.7806, 0.4394, 0.6713], ["Ga", 0.4631, 0.3632, 0.5928], ["O", 0.3009, 0.1543, 0.854], ["Si", 0.2527, 0.4104, 0.7149], ["Si", 0.6251, 0.8129, 0.7618], ["O", 0.6818, 0.2007, 0.5036], ["O", 0.5914, 0.7553, 0.9568], ["O", 0.4222, 0.0161, 0.7858], ["O", 0.0647, 0.2739, 0.8408], ["Si", 0.5027, 0.2686, 0.918], ["O", 0.9215, 0.3994, 0.6811], ["O", 0.7365, 0.1129, 0.6374], ["O", 0.3475, 0.1128, 0.5513], ["O", 0.9836, 0.9267, 0.6401], ["Si", 0.4903, 0.1392, 0.7923], ["O", 0.618, 0.9579, 0.4885], ["Si", 0.3355, 0.0901, 0.5071], ["Ga", 0.4442, 0.8804, 0.8113], ["O", 0.129, 0.087, 0.7485], ["O", 0.8932, 0.9503, 0.4273], ["O", 0.1758, 0.2331, 0.9149], ["O", 0.9223, 0.2486, 0.6239], ["O", 0.196, 0.9416, 0.8707], ["O", 0.7736, 0.867, 0.6162], ["Si", 0.2535, 0.3607, 0.9127], ["O", 0.538, 0.3198, 0.5485], ["O", 0.2478, 0.6659, 0.9647], ["Si", 0.0068, 0.3052, 0.6556], ["O", 0.743, 0.8196, 0.5458], ["O", 0.954, 0.8317, 0.5705], ["O", 0.2312, 0.5792, 0.6342], ["Si", 0.7345, 0.0693, 0.7617], ["O", 0.4587, 0.9255, 0.429], ["Si", 0.8426, 0.4106, 0.449], ["Si", 0.4433, 0.1075, 0.5858], ["O", 0.6198, 0.3011, 0.8957], ["O", 0.5603, 0.4744, 0.6104], ["O", 0.2247, 0.2741, 0.7251], ["Si", 0.6747, 0.6559, 0.9387], ["Si", 0.7294, 0.5835, 0.8625], ["O", 0.2739, 0.8894, 0.739], ["Ga", 0.9147, 0.1614, 0.8298], ["Si", 0.686, 0.5214, 0.5989], ["Ga", 0.727, 0.179, 0.6822], ["O", 0.0207, 0.0536, 0.85], ["O", 0.232, 0.3978, 0.8069], ["O", 0.6441, 0.6385, 0.8949], ["O", 0.0075, 0.2925, 0.7527], ["Ga", 0.5885, 0.1094, 0.4751], ["O", 0.8797, 0.5349, 0.7548], ["O", 0.7449, 0.5506, 0.6967], ["O", 0.56, 0.8548, 0.5781], ["O", 0.7738, 0.4541, 0.8761], ["O", 0.4643, 0.1336, 0.9091], ["O", 0.3308, 0.7858, 0.9093], ["O", 0.1552, 0.5976, 0.4062], ["Ga", 0.6029, 0.9342, 0.5365], ["O", 0.8652, 0.9049, 0.986], ["O", 0.7372, 0.4892, 0.5576], ["O", 0.4339, 0.1494, 0.4805], ["O", 0.2771, 0.7878, 0.4442], ["O", 0.4039, 0.9972, 0.6101], ["O", 0.2033, 0.1302, 0.4932], ["O", 0.3102, 0.4096, 0.6733], ["O", 0.7086, 0.703, 0.7506], ["Si", 0.4243, 0.0985, 0.867], ["O", 0.4265, 0.9536, 0.8662], ["Ga", 0.6199, 0.5606, 0.4501], ["Si", 0.8234, 0.1629, 0.6053], ["O", 0.2038, 0.9098, 0.9567], ["Si", 0.3337, 0.9173, 0.4513], ["O", 0.8799, 0.6459, 0.5263], ["O", 0.9975, 0.5867, 0.904], ["O", 0.6477, 0.576, 0.826], ["Si", 0.9875, 0.6281, 0.8595], ["O", 0.6499, 0.4786, 0.7606], ["O", 0.8129, 0.6913, 0.9386], ["O", 0.9147, 0.8586, 0.4972], ["O", 0.1236, 0.1178, 0.9828], ["O", 0.4159, 0.9207, 0.6804], ["O", 0.2357, 0.4224, 0.9532], ["O", 0.8081, 0.2735, 0.438], ["O", 0.0163, 0.7036, 0.9676], ["O", 0.2411, 0.2583, 0.4348], ["O", 0.7867, 0.1156, 0.7221], ["Si", 0.3393, 0.923, 0.6418], ["Si", 0.7467, 0.5686, 0.7422], ["O", 0.9763, 0.4362, 0.4341], ["O", 0.5958, 0.6651, 0.4103], ["O", 0.3937, 0.8435, 0.982], ["Ga", 0.1485, 0.1445, 0.8661], ["Si", 0.3124, 0.8603, 0.8712], ["Si", 0.6041, 0.4614, 0.8033], ["Si", 0.9334, 0.6153, 0.9431], ["Si", 0.2426, 0.4377, 0.6339], ["Si", 0.6839, 0.7965, 0.5893], ["O", 0.2501, 0.0171, 0.4307], ["O", 0.751, 0.2347, 0.5737], ["O", 0.6205, 0.1196, 0.4205], ["O", 0.7945, 0.7546, 0.4423], ["Si", 0.0932, 0.8928, 0.6667], ["O", 0.3491, 0.4491, 0.7459], ["O", 0.8337, 0.0879, 0.7934], ["O", 0.3292, 0.7897, 0.8323], ["Si", 0.1297, 0.4052, 0.8388], ["Si", 0.1845, 0.1352, 0.4483], ["O", 0.0466, 0.205, 0.6853]]}, "structure_after_r2scan": {"lattice_angstrom": [[11.361, 0.0, 0.0], [0.0, 11.361, 0.0], [0.0, 0.0, 35.564]], "sites_fractional": [["Ge", 0.9847, 0.0201, 0.3993], ["Ge", 0.2891, 0.295, 0.3922], ["Ge", 0.0225, 0.5084, 0.3956], ["Ge", 0.153, 0.7485, 0.4156], ["Ge", 0.5163, 0.0151, 0.3944], ["Ge", 0.7181, 0.2281, 0.401], ["Ge", 0.4404, 0.4504, 0.3995], ["Ge", 0.7264, 0.7293, 0.3988], ["Ge", 0.1281, 0.3742, 0.3556], ["Ge", 0.3758, 0.1308, 0.3581], ["Ge", 0.1129, 0.8793, 0.3616], ["Ge", 0.3807, 0.6155, 0.3594], ["Ge", 0.6121, 0.3762, 0.3609], ["Ge", 0.8608, 0.1312, 0.3576], ["Ge", 0.6355, 0.8786, 0.3589], ["Ge", 0.871, 0.621, 0.3612], ["Ge", 0.9976, 0.2493, 0.3191], ["Ge", 0.2487, 0.9984, 0.3212], ["Ge", 0.9943, 0.7486, 0.3206], ["Ge", 0.2508, 0.5037, 0.3178], ["Ge", 0.5016, 0.2496, 0.3178], ["Ge", 0.7514, 0.0002, 0.3174], ["Ge", 0.5005, 0.7531, 0.3213], ["Ge", 0.7478, 0.4961, 0.3209], ["Ge", 0.125, 0.125, 0.2795], ["Ge", 0.375, 0.375, 0.2795], ["Ge", 0.125, 0.625, 0.2795], ["Ge", 0.375, 0.875, 0.2795], ["Ge", 0.625, 0.125, 0.2795], ["Ge", 0.875, 0.375, 0.2795], ["Ge", 0.625, 0.625, 0.2795], ["Ge", 0.875, 0.875, 0.2795], ["Ge", 0.0, 0.0, 0.2396], ["Ge", 0.25, 0.25, 0.2396], ["Ge", 0.0, 0.5, 0.2396], ["Ge", 0.25, 0.75, 0.2396], ["Ge", 0.5, 0.0, 0.2396], ["Ge", 0.75, 0.25, 0.2396], ["Ge", 0.5, 0.5, 0.2396], ["Ge", 0.75, 0.75, 0.2396], ["Ge", 0.125, 0.375, 0.1997], ["Ge", 0.375, 0.125, 0.1997], ["Ge", 0.125, 0.875, 0.1997], ["Ge", 0.375, 0.625, 0.1997], ["Ge", 0.625, 0.375, 0.1997], ["Ge", 0.875, 0.125, 0.1997], ["Ge", 0.625, 0.875, 0.1997], ["Ge", 0.875, 0.625, 0.1997], ["Ge", 0.0, 0.25, 0.1597], ["Ge", 0.25, 0.0, 0.1597], ["Ge", 0.0, 0.75, 0.1597], ["Ge", 0.25, 0.5, 0.1597], ["Ge", 0.5, 0.25, 0.1597], ["Ge", 0.75, 0.0, 0.1597], ["Ge", 0.5, 0.75, 0.1597], ["Ge", 0.75, 0.5, 0.1597], ["Ge", 0.125, 0.125, 0.1198], ["Ge", 0.375, 0.375, 0.1198], ["Ge", 0.125, 0.625, 0.1198], ["Ge", 0.375, 0.875, 0.1198], ["Ge", 0.625, 0.125, 0.1198], ["Ge", 0.875, 0.375, 0.1198], ["Ge", 0.625, 0.625, 0.1198], ["Ge", 0.875, 0.875, 0.1198], ["Ge", 0.0027, 0.0016, 0.0815], ["Ge", 0.2479, 0.2521, 0.0755], ["Ge", 0.9955, 0.5033, 0.0793], ["Ge", 0.2577, 0.7404, 0.0783], ["Ge", 0.4921, 0.0038, 0.0799], ["Ge", 0.7638, 0.2408, 0.0823], ["Ge", 0.5123, 0.4868, 0.0783], ["Ge", 0.742, 0.7546, 0.0829], ["Ge", 0.0961, 0.3649, 0.0356], ["Ge", 0.3743, 0.1174, 0.0339], ["Ge", 0.1202, 0.8694, 0.0436], ["Ge", 0.3912, 0.6123, 0.0367], ["Ge", 0.6471, 0.3568, 0.0401], ["Ge", 0.9162, 0.156, 0.0414], ["Ge", 0.629, 0.886, 0.0434], ["Ge", 0.8619, 0.6347, 0.0436], ["Ge", 0.0552, 0.2208, 0.9563], ["Ge", 0.2137, 1.0, 0.9988], ["Ge", 0.9589, 0.7866, 0.0055], ["Ge", 0.2326, 0.5224, 0.993], ["Ge", 0.5567, 0.1993, 0.0023], ["Ge", 0.7757, 0.0137, 0.0118], ["Ge", 0.5072, 0.7652, 0.9996], ["Ge", 0.7667, 0.4946, 0.0008], ["O", 0.2947, 0.7675, 0.6274], ["O", 0.3885, 0.2332, 0.784], ["O", 0.287, 0.382, 0.6], ["Si", 0.6159, 0.2084, 0.5477], ["O", 0.0917, 0.7404, 0.6613], ["Si", 0.8758, 0.9029, 0.6053], ["O", 0.0677, 0.8632, 0.7846], ["O", 0.5524, 0.0718, 0.5617], ["O", 0.511, 0.2789, 0.963], ["Ga", 0.0585, 0.8707, 0.8343], ["Si", 0.7676, 0.5297, 0.5201], ["O", 0.1068, 0.466, 0.7206], ["O", 0.6458, 0.3272, 0.8224], ["Ga", 0.9632, 0.4209, 0.737], ["O", 0.0523, 0.1258, 0.4285], ["Si", 0.1146, 0.9248, 0.7474], ["O", 0.5052, 0.1235, 0.8393], ["O", 0.8545, 0.0312, 0.5862], ["O", 0.3332, 0.9346, 0.4955], ["O", 0.4879, 0.4628, 0.4452], ["O", 0.748, 0.486, 0.4268], ["O", 0.6661, 0.0976, 0.9854], ["O", 0.77, 0.4611, 0.6286], ["O", 0.8365, 0.6354, 0.854], ["O", 0.184, 0.9523, 0.653], ["O", 0.0235, 0.4913, 0.8374], ["O", 0.4397, 0.1937, 0.6149], ["O", 0.8058, 0.2066, 0.8613], ["O", 0.6598, 0.5893, 0.4977], ["Si", 0.7079, 0.3069, 0.8631], ["Si", 0.2771, 0.7927, 0.9541], ["O", 0.6574, 0.6434, 0.6014], ["O", 0.6509, 0.5341, 0.9695], ["Si", 0.2211, 0.6821, 0.656], ["O", 0.0859, 0.3514, 0.6382], ["Si", 0.3429, 0.3678, 0.7882], ["Si", 0.3505, 0.811, 0.715], ["O", 0.0312, 0.7651, 0.4453], ["O", 0.4457, 0.4396, 0.8097], ["O", 0.6696, 0.9113, 0.7501], ["O", 0.5652, 0.7983, 0.8052], ["O", 0.6715, 0.3143, 0.6795], ["Si", 0.0722, 0.1911, 0.7328], ["O", 0.8315, 0.4285, 0.4947], ["O", 0.2945, 0.6914, 0.6961], ["Si", 0.9069, 0.8265, 0.4555], ["O", 0.8934, 0.4877, 0.9697], ["O", 0.0436, 0.726, 0.8535], ["O", 0.3881, 0.3384, 0.9049], ["O", 0.0356, 0.8992, 0.7103], ["O", 0.5871, 0.1185, 0.7702], ["O", 0.1843, 0.4143, 0.8815], ["Si", 0.865, 0.7699, 0.5368], ["O", 0.4649, 0.7864, 0.7416], ["Si", 0.7591, 0.4213, 0.6716], ["Ga", 0.4399, 0.3431, 0.5947], ["O", 0.2875, 0.142, 0.8593], ["Si", 0.2273, 0.3896, 0.7181], ["Si", 0.5994, 0.793, 0.7612], ["O", 0.666, 0.1897, 0.5061], ["O", 0.5819, 0.7459, 0.9565], ["O", 0.3915, 0.0007, 0.7895], ["O", 0.0568, 0.2519, 0.8444], ["Si", 0.4956, 0.2552, 0.9186], ["O", 0.8973, 0.378, 0.6838], ["O", 0.7053, 0.0905, 0.6381], ["O", 0.3288, 0.094, 0.5524], ["O", 0.9571, 0.9188, 0.6414], ["Si", 0.4676, 0.1198, 0.7946], ["O", 0.6095, 0.9463, 0.4895], ["Si", 0.3228, 0.0762, 0.5079], ["Ga", 0.4197, 0.8564, 0.8078], ["O", 0.1003, 0.0668, 0.7526], ["O", 0.8929, 0.9482, 0.4319], ["O", 0.1814, 0.226, 0.9241], ["O", 0.8933, 0.224, 0.6283], ["O", 0.1749, 0.9281, 0.8679], ["O", 0.7498, 0.846, 0.6175], ["Si", 0.2508, 0.3512, 0.9154], ["O", 0.5115, 0.3004, 0.55], ["O", 0.2394, 0.6678, 0.9729], ["Si", 0.9814, 0.2823, 0.6585], ["O", 0.7263, 0.8023, 0.5467], ["O", 0.9352, 0.8164, 0.5735], ["O", 0.1987, 0.5574, 0.6377], ["Si", 0.707, 0.0462, 0.7601], ["O", 0.4581, 0.9259, 0.4301], ["Si", 0.8397, 0.4056, 0.4501], ["Si", 0.4233, 0.0872, 0.5871], ["O", 0.613, 0.2831, 0.8961], ["O", 0.5446, 0.4491, 0.6116], ["O", 0.1987, 0.2543, 0.7299], ["Si", 0.6656, 0.6439, 0.9399], ["Si", 0.7185, 0.5625, 0.863], ["O", 0.2481, 0.8756, 0.7394], ["Ga", 0.889, 0.1324, 0.8265], ["Si", 0.6676, 0.501, 0.5992], ["Ga", 0.6992, 0.1622, 0.6819], ["O", 0.0007, 0.0295, 0.8443], ["O", 0.2177, 0.3793, 0.8099], ["O", 0.6358, 0.6147, 0.8968], ["O", 0.98, 0.2715, 0.7568], ["Ga", 0.5773, 0.0972, 0.4766], ["O", 0.8542, 0.5165, 0.7567], ["O", 0.7231, 0.5317, 0.6971], ["O", 0.5395, 0.835, 0.5774], ["O", 0.7653, 0.4329, 0.8751], ["O", 0.4553, 0.12, 0.9117], ["O", 0.3005, 0.7711, 0.91], ["O", 0.1506, 0.5962, 0.4063], ["Ga", 0.5885, 0.9182, 0.5371], ["O", 0.8643, 0.9019, 0.9882], ["O", 0.7203, 0.4701, 0.558], ["O", 0.4229, 0.138, 0.4826], ["O", 0.2809, 0.7799, 0.4414], ["O", 0.3831, 0.9748, 0.6108], ["O", 0.192, 0.1168, 0.493], ["O", 0.282, 0.3871, 0.6762], ["O", 0.6805, 0.6831, 0.7497], ["Si", 0.4106, 0.0808, 0.8703], ["O", 0.4058, 0.9374, 0.8707], ["Ga", 0.6186, 0.5569, 0.4505], ["Si", 0.7944, 0.1437, 0.6071], ["O", 0.1917, 0.9079, 0.958], ["Si", 0.3313, 0.9104, 0.4506], ["O", 0.8681, 0.6299, 0.5301], ["O", 0.9865, 0.5703, 0.9061], ["O", 0.6352, 0.5572, 0.8269], ["Si", 0.9754, 0.6062, 0.8612], ["O", 0.6263, 0.4603, 0.7609], ["O", 0.8033, 0.6808, 0.9403], ["O", 0.9043, 0.844, 0.5003], ["O", 0.1115, 0.1136, 0.9885], ["O", 0.3915, 0.8967, 0.6807], ["O", 0.2413, 0.4276, 0.954], ["O", 0.8053, 0.2684, 0.4393], ["O", 0.0092, 0.6992, 0.9673], ["O", 0.2421, 0.2505, 0.4368], ["O", 0.7603, 0.1018, 0.7222], ["Si", 0.3148, 0.9017, 0.6418], ["Si", 0.7229, 0.5494, 0.7423], ["O", 0.9738, 0.434, 0.436], ["O", 0.5939, 0.6631, 0.4116], ["O", 0.386, 0.8444, 0.9806], ["Ga", 0.1349, 0.1118, 0.8586], ["Si", 0.2927, 0.8468, 0.8714], ["Si", 0.5862, 0.4442, 0.8041], ["Si", 0.9251, 0.607, 0.9448], ["Si", 0.2157, 0.4162, 0.6367], ["Si", 0.6623, 0.7762, 0.5895], ["O", 0.2454, 0.0089, 0.4302], ["O", 0.7251, 0.2226, 0.5767], ["O", 0.6131, 0.1185, 0.4224], ["O", 0.7961, 0.7469, 0.4429], ["Si", 0.067, 0.8794, 0.6667], ["O", 0.3271, 0.4305, 0.7478], ["O", 0.8066, 0.0551, 0.7921], ["O", 0.31, 0.7731, 0.8332], ["Si", 0.118, 0.3838, 0.8422], ["Si", 0.1809, 0.1274, 0.448], ["O", 0.0223, 0.185, 0.6891]]}, "definitions": "The barrier for holes is the channel's valence edge less the insulator's, and that for electrons is the insulator's conduction edge less the channel's. By our own rule, the glass's valence edge passes over one filled level for every 20 anions, which in oxides usually puts it 0.2 to 0.7 eV under the highest, and with nitrogen can put it further. Its conduction edge passes over up to as many empty levels that are spread over fewer than ten atoms.", "run_times": ["r²SCAN and HSE06 on the channel's crystal in our DFT code (8 atoms): 44 s on 16 vCPUs (Intel Xeon).", "melt, quench and vibrations of the glass with PET-MAD, 6 runs (116 atoms): 928 to 2,333 s each on 4 vCPUs (AMD EPYC, Intel Xeon).", "r²SCAN relaxation of the glass in our DFT code, 6 runs (116 atoms): 116 to 770 s each on 16 vCPUs (AMD EPYC, Intel Xeon).", "levels of the glass in our DFT code, once with HSE06 and twice with dielectric-dependent PBE0, 6 runs (116 atoms): 387 to 1,150 s each on 16 vCPUs (AMD EPYC, Intel Xeon).", "melt and quench of the insulator on the channel with PET-MAD, 10 runs (249 atoms): 586 to 1,186 s each on 16 vCPUs (Intel Xeon).", "r²SCAN relaxation of the stack in our DFT code, 10 runs (249 atoms): 223 to 527 s each on 16 vCPUs (AMD EPYC, Intel Xeon)."]}